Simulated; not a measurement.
{"formula": "Li2NbO3", "space_group": "C2/m", "property": "Seebeck coefficient against doping and temperature", "of": {"carriers": "holes"}, "method": {"name": "Boltzmann equation at a constant relaxation time, on r²SCAN's bands with spin–orbit coupling", "program": "The DFT code and BoltzTraP2 26.3.1", "known_error": "In our tests on 18 doped crystals with gaps under 1 eV in r²SCAN, it missed 76 measured coefficients by 24 μV/K in the median, and nine in ten by under 100."}, "notes": ["BoltzTraP2 interpolated the bands from 277 k-points that symmetry leaves distinct, and misses further points near the edges by about 1 meV.", "Each mass is that of one parabolic band with as many holes and the same conductivity or Seebeck coefficient. Those are of the holes alone, and count the undoped crystal's own among them.", "The values without an axis are for grains of all orientations side by side. In so low a symmetry the axes are the conductivity's principal ones, which are found anew at each doping and temperature.", "While one sign of carrier conducts, the coefficient depends on how the relaxation time changes with energy, and not on its length. The second set of values has scattering in proportion to the density of states, which in doped crystals missed measurements by more, nearly always falling short, and sometimes had the wrong sign.", "Doping only moves the Fermi level in the static crystal's bands, which is crude at 10²¹ per cm³. Phonon drag and polarons are left out, and whether the crystal can be so doped or so heated isn't calculated."], "caution": "Some of these results are doubtful; see the notes after them.", "structure": {"cell": {"a": 5.215, "b": 8.829, "c": 5.223, "beta": 107.83}, "sites": [["Li", "2a", 0, 0, 0], ["Li", "2d", 0, 0.5, 0.5], ["Li", "4g", 0, 0.3435, 0], ["Nb", "4h", 0, 0.1494, 0.5], ["O", "4i", 0.2538, 0, 0.7631], ["O", "8j", 0.237, 0.1733, 0.2733]], "relaxed_in": "r²SCAN", "starting_structure": "a calculated one from the Open Quantum Materials Database"}, "values": {"net_doping_per_cm3": [1e+18, 1e+19, 1e+20, 1e+21], "seebeck_coefficient_microvolt_per_K": {"300 K": [627, 430, 238, 93], "600 K": [626, 531, 336, 158], "900 K": [27, 318, 380, 194]}, "seebeck_coefficient_with_scattering_by_density_of_states_microvolt_per_K": {"300 K": [563, 366, 178, 38], "600 K": [574, 461, 266, 97], "900 K": [24, 283, 320, 144]}, "seebeck_coefficient_by_axis_microvolt_per_K": {"best conducting": {"300 K": [630, 432, 241, 96], "600 K": [699, 536, 340, 162], "900 K": [1, 327, 387, 197]}, "second": {"300 K": [624, 426, 235, 86], "600 K": [633, 524, 329, 152], "900 K": [397, 495, 374, 189]}, "third": {"300 K": [634, 436, 246, 104], "600 K": [282, 539, 350, 170], "900 K": [-357, -146, 367, 202]}}, "conductivity_over_relaxation_time_1e18_per_ohm_m_s": {"300 K": [0.012, 0.12, 1.2, 10], "600 K": [0.011, 0.1, 1.0, 8.9], "900 K": [0.11, 0.14, 0.85, 7.8]}, "conductivity_over_relaxation_time_by_axis_1e18_per_ohm_m_s": {"best conducting": {"300 K": [0.017, 0.17, 1.7, 14], "600 K": [0.016, 0.14, 1.4, 13], "900 K": [0.14, 0.17, 1.2, 11]}, "second": {"300 K": [0.017, 0.17, 1.6, 13], "600 K": [0.015, 0.13, 1.3, 11], "900 K": [0.1, 0.17, 1.1, 9.8]}, "third": {"300 K": [0.0027, 0.027, 0.27, 2.5], "600 K": [0.0036, 0.025, 0.25, 2.3], "900 K": [0.089, 0.068, 0.23, 2.1]}}, "undoped_seebeck_coefficient_microvolt_per_K": {"600 K": -31, "900 K": -16}, "undoped_seebeck_coefficient_with_scattering_by_density_of_states_microvolt_per_K": {"600 K": 19, "900 K": -15}, "undoped_seebeck_coefficient_by_axis_microvolt_per_K": {"best conducting": {"600 K": -48, "900 K": -58}, "second": {"600 K": 444, "900 K": 373}, "third": {"600 K": -526, "900 K": -360}}, "undoped_conductivity_over_relaxation_time_1e18_per_ohm_m_s": {"600 K": 0.0053, "900 K": 0.11}, "undoped_conductivity_over_relaxation_time_by_axis_1e18_per_ohm_m_s": {"best conducting": {"600 K": 0.0067, "900 K": 0.14}, "second": {"600 K": 0.0049, "900 K": 0.097}, "third": {"600 K": 0.0044, "900 K": 0.093}}, "undoped_carriers_of_each_sign_per_cm3": {"600 K": 2.5e+17, "900 K": 6.1e+18}, "fermi_level_below_the_valence_band_top_eV": {"300 K": [-0.12, -0.06, 0.0, 0.11], "600 K": [-0.31, -0.19, -0.07, 0.08], "900 K": [-0.38, -0.32, -0.16, 0.04]}, "conductivity_mass_in_electron_masses": {"300 K": [2.3, 2.3, 2.4, 2.8], "600 K": [2.8, 2.8, 2.8, 3.2], "900 K": [3.3, 3.3, 3.3, 3.6]}, "seebeck_mass_in_electron_masses": {"300 K": [2.8, 2.8, 2.9, 3.3], "600 K": [3.1, 3.1, 3.2, 3.3], "900 K": [3.1, 3.1, 3.1, 3.0]}, "highest_power_factor_over_relaxation_time_1e10_W_per_m_K2_s": {"300 K": 8.8, "600 K": 22, "900 K": 29}, "doping_at_that_power_factor_per_cm3": {"300 K": 6e+20, "600 K": 1e+21, "900 K": 1e+21}, "seebeck_coefficient_at_that_power_factor_microvolt_per_K": {"300 K": 120, "600 K": 158, "900 K": 194}, "gap_of_these_bands_eV": 0.77}, "ground_state": {"method": "r²SCAN", "program": "dft", "energy_above_hull_meV_per_atom": 76, "magnetic_order": "none"}, "notes_on_the_results": {"notes": ["The undoped crystal's own electrons and holes change the coefficient by 10 μV/K or more up to 10¹⁸ per cm³ at 600 K and up to 10¹⁹ at 900 K, and the second set's often at heavier doping and lower temperature too. Those values hang on the gap, and on giving electrons and holes the same relaxation time. r²SCAN usually makes a gap too narrow. HSE06 gives these bands a gap of 1.64 eV.", "The bands have a gap of 0.77 eV, against a gap of 0.77 eV without spin–orbit coupling.", "Within 0.3 eV of their top, the valence bands have maxima at the zone-boundary point k = (0, 0, 0.5) (one valley). Here k is in the reciprocal axes of the conventional cell. Valleys with a barrier of under 15 meV between them count as one.", "The undoped values hang on the gap, and the coefficient above all on the assumption that electrons and holes have the same relaxation time. At 600 K the two sets disagree even in its sign, so the bands alone don't settle it. At 300 K the gap is too wide for the sums to give them.", "The highest power factor is sought among the dopings of 10¹⁷ to 10²¹ per cm³ that give the coefficient the carriers' own sign, and leave the Fermi level within 0.5 eV of the gap. At 600 and 900 K it is still rising at one of those limits.", "The remaining notes are on the crystal's structure and ground state.", "At its size, the gap in r²SCAN is typically 20 to 40% too narrow, by our tests, and can be under half the real one."]}, "run_times": {"this_property": ["r²SCAN+SOC single point with band energies, 2 runs (12 atoms, 180 k-points): 13 s (bands at 102 k-points) and 26 s (bands at 215 k-points) on 16 vCPUs (Intel Xeon).", "BoltzTraP2, band interpolation and Boltzmann transport (12 atoms, 3 bands, 277 irreducible k-points): 4 s on 4 vCPUs (Intel Xeon).", "BoltzTraP2, band interpolation and search for valleys (12 atoms, 3 bands, 277 irreducible k-points): 3 s on 4 vCPUs (Intel Xeon).", "Together these used 11 vCPU-minutes."]}}